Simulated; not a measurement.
{"formula": "YFeO3", "space_group": "Pnma", "property": "a U for most anions' p and metals' d shells, and the gap", "method": {"name": "ACBN0, starting from the crystal as relaxed in r²SCAN+U (U = 2.5 eV on Fe)", "program": "Octopus 16.4; Quantum ESPRESSO 7.5", "run_in": "PBEsol+U by ACBN0", "as_run": ["Octopus calculated a U, less its J, for each shell below, from its own orbitals and occupations by ACBN0, self-consistently in PBEsol, starting from the ground state's magnetic order, without spin–orbit coupling and with no atom moved."], "by_quantity": ["band gap: PBEsol with ACBN0's U's"], "in_general": "ACBN0 gives most anions' p shells and most metals' filled or filling d shells a U, from their Hartree–Fock energy, self-consistently in PBEsol without spin–orbit coupling. Its orbitals aren't orthogonalised, which can change gaps by 1 eV. A magnet starts from its ground state's order, and its orbitals' states aren't searched. On 67 crystals, four magnetic, our tests missed measured gaps by 0.5 eV on average, and by up to 2.4. Octopus calculates the U's and the bands, and Quantum ESPRESSO checks the gap with the same U's. Our own scripts read the gaps from them."}, "notes": ["Octopus calculated a U, less its J, for each shell below, from its own orbitals and occupations by ACBN0, self-consistently in PBEsol, starting from the ground state's magnetic order, without spin–orbit coupling and with no atom moved.", "The band edges were sought on the k-mesh, and at the ground state's own edges and nearest valleys."], "values": {"band_gap_by_ACBN0_in_eV": 2.2, "mean_U_of_the_most_electronegative_anion's_p_shell_by_ACBN0_in_eV": 6.0}, "structure": {"cell": {"a": 5.601, "b": 7.629, "c": 5.285}, "sites": [["Y", "4c", 0.0687, 0.25, 0.4811], ["Fe", "4a", 0, 0, 0], ["O", "4c", 0.459, 0.25, 0.6127], ["O", "8d", 0.1958, 0.558, 0.6929]], "relaxed_in": "r²SCAN+U (U = 2.5 eV on Fe)", "starting_structure": "a measured one from the Crystallography Open Database"}, "notes_on_the_results": {"notes": ["Hubbard U: Fe 3d 2.36, Y 4d 0.23, O1 2p 5.96 and O2 2p 5.97 eV. No other shell gets one. A state counts towards a U by its share on that shell, so the U is smaller, often by half, where the shell's band mixes with another.", "Band gap: those U's give 2.20 eV (Quantum ESPRESSO, which checks it, gives 2.24 eV). In plain PBEsol, on the same structure, the gap is 0.67 eV.", "Moments in those shells, with the ground state's in atomic spheres after them: Fe 3d 3.83 (3.94) μB."]}, "run_times": {"this_calculation": ["Octopus, PBEsol ACBN0 self-consistent DFT+U ground state with a second run without U (20 atoms, 32 k-points, 32×34×46 real-space grid, spin-polarised): 2.1 h on 32 vCPUs (Intel Xeon)."]}}